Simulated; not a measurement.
{"formula": "C14H10Br2CoN2S2", "space_group": "P2/c", "property": "orbital make-up of the electronic states", "method": {"name": "r²SCAN+rVV10, with Löwdin's projections of the states", "program": "our DFT code", "known_error": "In our tests on 61 crystals, our DFT code and VASP agreed within 0.05 eV on a centre and 1 point on a share nine times in ten, but another choice of orbitals often changes a share by 10 to 60% of itself, and typically moves a centre by 0.1 eV, or by 0.3 for an early metal's d and 0.7 for a metal's p."}, "notes": ["Our DFT code projects the states on free atoms' orbitals, made orthogonal by Löwdin's method, and our own script averages over energy, so counts and shares are approximate.", "A shell's centre is the mean energy of the middle 80% of its filled states, over all its element's atoms, and its marks are the means around their 10% and 90% points. Its count includes its share of the bonds, so a formally empty shell has one too.", "Energies are from the valence-band top, and states are counted down to −12 eV. A shell may have gaps between its marks, so its centre is a mean and needn't be a level. Weight in a distant band can pull a mark far out, and the centre too.", "The shares of the highest filled and the lowest empty state are means over any states that are degenerate with them. Those within 0.3 eV can differ, since a flatter band nearby can outweigh that state.", "The rest of the states lies in shells that aren't named, such as most elements' outer s, or in no orbital, as between the atoms. Most metals' empty p shells aren't projected on, so their neighbours' counts and shares take in part of that weight.", "These states are calculated without spin–orbit coupling, which would split Br 4p.", "The remaining notes are on the crystal's structure and ground state.", "Without a U, the gap in r²SCAN+rVV10 of a compound with moments on an open d shell can be several times too narrow.", "r²SCAN+rVV10 can choose the wrong magnetic order, or give one to a crystal that really has none."], "caution": "Some of these results are doubtful; see the notes after them.", "structure": {"cell": {"a": 7.593, "b": 6.947, "c": 15.485, "beta": 113.23}, "sites": [["N", "4g", 0.0936, 0.031, 0.362], ["H", "4g", 0.0672, 0.2213, 0.6949], ["H", "4g", 0.266, 0.382, 0.4181], ["H", "4g", 0.4274, 0.1301, 0.1644], ["H", "4g", 0.4237, 0.1957, 0.7975], ["H", "4g", 0.4893, 0.4499, 0.584], ["Co", "2e", 0, 0.2061, 0.25], ["C", "4g", 0.0354, 0.1458, 0.865], ["C", "4g", 0.2213, 0.09, 0.45], ["C", "4g", 0.262, 0.0522, 0.0199], ["C", "4g", 0.3027, 0.2726, 0.4722], ["C", "4g", 0.3923, 0.018, 0.1116], ["C", "4g", 0.4271, 0.3083, 0.5637], ["C", "4g", 0.4743, 0.1634, 0.6321], ["S", "4g", 0.1293, 0.2572, 0.972], ["Br", "4g", 0.2248, 0.4084, 0.2232]], "relaxed_in": "r²SCAN+rVV10", "starting_structure": "a measured one from the Crystallography Open Database"}, "values": {"filled_shells": {"N 2p": {"electrons_per_atom": 3.6, "centre_eV": -5.65, "lower_mark_eV": -9.9, "upper_mark_eV": -2.1}, "H 1s": {"electrons_per_atom": 0.7, "centre_eV": -6.48, "lower_mark_eV": -10.7, "upper_mark_eV": -3.7}, "Co 3d": {"electrons_per_atom": 7.3, "centre_eV": -2.03, "lower_mark_eV": -4.3, "upper_mark_eV": -0.1}, "C 2p": {"electrons_per_atom": 2.8, "centre_eV": -5.33, "lower_mark_eV": -10.0, "upper_mark_eV": -1.3}, "S 3p": {"electrons_per_atom": 3.7, "centre_eV": -4.21, "lower_mark_eV": -8.3, "upper_mark_eV": -1.5}, "Br 4p": {"electrons_per_atom": 5.6, "centre_eV": -1.73, "lower_mark_eV": -3.3, "upper_mark_eV": -0.7}}, "shares_within_0.3_eV_of_the_valence_band_top_percent": {"Co 3d": 72, "Br 4p": 21, "C 2p": 4, "S 3p": 2, "N 2p": 1, "the rest": 1}, "shares_within_0.3_eV_of_the_conduction_band_bottom_percent": {"Co 3d": 74, "Br 4p": 10, "C 2p": 6, "S 3p": 3, "N 2p": 2, "the rest": 5}, "shares_of_the_highest_filled_state_percent": {"Co 3d": 66, "Br 4p": 21, "C 2p": 5, "S 3p": 5, "N 2p": 1, "the rest": 1}, "shares_of_the_lowest_empty_state_percent": {"Co 3d": 71, "Br 4p": 12, "C 2p": 9, "S 3p": 3, "N 2p": 1, "the rest": 4}}, "ground_state": {"method": "r²SCAN+rVV10", "program": "our DFT code", "energy_above_hull_meV_per_atom": 250, "magnetic_order": "antiferromagnetic"}, "notes_on_the_results": {"notes": ["What a shell has below the lowest energy that is counted, as in the 2s bands of N, O and F, is left out, so its count can be short. That limit may run through a band here, so the marks and centres of H 1s and C 2p may depend on it."]}, "run_times": {"this_property": ["Our DFT code, r²SCAN+rVV10 single point with density of states (124 atoms, 3×3×3 k-mesh, 144-point k-mesh for the density of states, spin-polarised): 22 min on 16 vCPUs (Intel Xeon)."]}}